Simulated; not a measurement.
{"formula": "CaSO4", "space_group": "I4_1/amd", "property": "Bader charges", "method": {"name": "r²SCAN, with Bader's analysis of the density", "program": "our DFT code", "known_error": "In our tests on over 100 crystals, our DFT code's and VASP's mean charges of an element differed by 0.01 e in the median, and by about 0.3 e at most, in perchlorates, where our DFT code's match a calculation with all the electrons."}, "notes": ["A Bader charge is not an oxidation state: in a salt it's usually smaller, and in an alloy it also counts how the atoms share the space.", "Our own script averages the atoms' charges, and gives any maximum of the density on a bond between two like atoms of a non-metal or metalloid to those atoms.", "The remaining notes are on the crystal's structure and ground state.", "The gap in r²SCAN is typically 20 to 30% too narrow, by our tests."], "values": {"mean_charges_e": {"Ca": 1.68, "S": 4.1, "O": -1.45}, "mean_basin_volumes_Å3": {"Ca": 11.4, "S": 3.3, "O": 14.9}}, "structure": {"origin_choice": 2, "cell": {"a": 6.999, "c": 6.06}, "sites": [["Ca", "4a", 0, 0.75, 0.125], ["S", "4b", 0, 0.25, 0.375], ["O", "16h", 0, 0.0812, 0.2279]], "relaxed_in": "r²SCAN", "starting_structure": "a calculated one from the Alexandria database"}, "ground_state": {"method": "r²SCAN", "program": "our DFT code", "energy_above_hull_meV_per_atom": 16, "magnetic_order": "none"}, "notes_on_the_results": {"notes": ["The remaining notes are on the crystal's structure and ground state.", "The crystal lies 16 meV per atom above another structure of this formula, a measured one (COD 9017811) in space group Cmcm."]}, "run_times": {"this_property": ["Our DFT code, r²SCAN single point with Bader charges (12 atoms, 256 k-points): 23 s on 4 vCPUs (Intel Xeon)."]}}